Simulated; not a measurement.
{"formula": "MnPt5As", "space_group": "P4/mmm", "property": "magnetic moments under pressure", "method": {"name": "r²SCAN, from cells of slightly less and more volume with the shape and atoms relaxed, at 0 K", "program": "dft", "known_error": "In our tests of r²SCAN on three strongly magnetic metals, the net moment's fall with pressure was within 12% of the measured one in two of them, but three times too small in YFe₂, and in 29 crystals whose d ln m/d ln V was 1 or more, another meta-GGA found no magnetic order in half, and typically differed by a factor of two in the rest."}, "notes": ["The values leave out spin–orbit coupling.", "The remaining notes are on the crystal's structure and ground state.", "r²SCAN can give a metal moments that are too large, or that the real one lacks, and can choose the wrong order."], "structure": {"cell": {"a": 3.947, "c": 7.104}, "sites": [["Mn", "1a", 0, 0, 0], ["Pt", "1c", 0.5, 0.5, 0], ["Pt", "4i", 0, 0.5, 0.2772], ["As", "1d", 0.5, 0.5, 0.5]], "relaxed_in": "r²SCAN", "starting_structure": "a calculated one, made by putting other elements into a structure from the Materials Project or the Crystallography Open Database and relaxing it with the learned potential PET-OMat"}, "values": {"log_moment_slope_with_log_volume": 0.24, "hydrostatic_bulk_modulus_GPa": 209}, "ground_state": {"method": "r²SCAN", "program": "dft", "energy_above_hull_meV_per_atom": 0, "magnetic_order": "ferromagnetic"}, "notes_on_the_results": {"notes": ["With 2% less and more volume (steps of 0.02 in ln V), and the shape and atoms relaxed, in the same magnetic order, the pressure changes by +4.41 and −3.95 GPa, which is a bulk modulus of 209 GPa. Each 1% of volume changes a by 0.30% and c by 0.41%.", "The integral of the spin density's size, which is 0.73 μB per atom, changes by −0.47% when squeezed and by +0.47% when stretched, so d ln m/d ln V is 0.24. The net moment changes by −0.022 and +0.022 μB per formula unit."]}, "run_times": {"this_property": ["r²SCAN relaxation in a fixed cell, 7 runs (7 atoms, 810 k-points, spin-polarised, 3 steps): 12 to 25 s each on 16 vCPUs, summing to 2.0 min."]}}